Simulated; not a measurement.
{"formula": "YSc2AlC", "space_group": "P4/mmm", "property": "surface energy and work function", "of": {"face": "(1 0 1)", "terminations": ["YSc, with ScAlC at 1.65 Å beneath it as cut", "ScAlC, with YSc at 1.66 Å beneath it as cut"]}, "method": {"name": "r²SCAN on a slab", "program": "dft", "known_error": "In our r²SCAN tests, work functions were 0.2 eV too low on average and up to 0.7 (37 faces of 16 crystals), and five elements' mean surface energies within 21% of measurement; compounds' are untested."}, "notes": ["The surface stress is rough: in our test on one face of a metal, it went from 0.8 to 1.9 N/m with the mesh and the thickness.", "The cut breaks 13.3 Sc–Al (3.32 Å), 13.3 Y–Sc (3.32 Å), 6.6 Sc–Sc (3.21 Å), 6.6 Y–Al (3.21 Å), 3.3 Sc–C (2.27 Å) and 3.3 Y–C (2.42 Å) bonds per nm², for the two new faces together.", "The slab's two sides differ, so its energy and stress are their means, and any pair of numbers is in the order of the terminations.", "The slab is bare and stoichiometric. A learned potential (PET-OMat) chose its cut and starting positions, from which r²SCAN relaxed it, with its middle held. A reconstruction may have been missed, and no other thickness was tried."], "caution": "The crystal's structure or ground state is in some doubt; see the notes after the results.", "structure": {"cell": {"a": 4.542, "c": 4.837}, "sites": [["Y", "1a", 0, 0, 0], ["Sc", "2e", 0, 0.5, 0.5], ["Al", "1c", 0.5, 0.5, 0], ["C", "1b", 0, 0, 0.5]], "relaxed_in": "r²SCAN", "starting_structure": "a calculated one from the Alexandria database", "slab": {"atoms": 25, "thickness_A": 16.6, "surface_cell": {"a": 4.54, "b": 6.63, "gamma": 90.0}}}, "values": {"mean_surface_energy_J_per_m2": 2.02, "work_function_eV": [2.87, 3.81], "mean_tensile_surface_stress_averaged_over_directions_N_per_m": 1.1, "outer_atoms_move_out_from_slab_middle_A": [{"Y": -0.01, "Sc": -0.18}, {"Sc": 0.02, "C": -0.13, "Al": -0.38}]}, "ground_state": {"method": "r²SCAN", "program": "dft", "energy_above_hull_meV_per_atom": 25, "magnetic_order": "none"}, "notes_on_the_results": {"notes": ["Another cut of this face gives 1.8 J/m².", "The remaining notes are on the crystal's structure and ground state.", "The ground state's bands, in r²SCAN, touch or overlap only slightly, and that functional can close a real gap."]}, "run_times": {"this_property": ["The learned potential PET-OMat, first guess at the structure, which DFT may not use (5 atoms): 12 s on 4 vCPUs (AMD EPYC).", "The learned potential PET-OMat, screening and relaxations of candidate slabs, 3 runs (at most 112 atoms): from 41 s (1 face) to 3.5 min (12 faces) on 16 vCPUs, summing to 5.1 min.", "r²SCAN relaxation in a fixed cell, 4 runs (cell with vacuum): from 26 s (15 atoms, 64 k-points, 4 steps) to 1.7 min (50 atoms, 24 k-points, 8 steps) on 16 vCPUs (Intel Xeon), summing to 3.8 min.", "r²SCAN single point, 4 runs: from 18 s (5 atoms, 2,016 k-points) to 61 s (15 atoms, 144 k-points, cell with vacuum) on 4 vCPUs (Intel Xeon), summing to 2.6 min.", "r²SCAN single point, 4 runs: from 25 s (15 atoms, 144 k-points, cell with vacuum) to 75 s (50 atoms, 54 k-points, cell with vacuum) on 16 vCPUs (Intel Xeon), summing to 3.5 min.", "Together these used 3.5 vCPU-hours.", "These runs were for 4 cuts of its faces together."]}}